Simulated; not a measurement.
{"material": "amorphous Ge₂₉Sb₁₄Se₅₇", "nominal_atomic_percent": {"Ge": 29.0, "Sb": 14.0, "Se": 57.0}, "how_its_cells_were_made": "A learned potential (a NEP) cooled 6 melts of about 100 atoms (starting temperature 1200 K) at 0.7 K/ps, under 0.3 GPa, and another, PET-MAD, annealed them. VASP, in r²SCAN+rVV10 without spin, then relaxed each glass's atoms and volume at 0 K. The melts were cooled under a load, which was chosen to bring six trial glasses near their measured densities. So fast a quench leaves more disorder than a real glass has, and the composition may really crystallise or unmix.", "cell": "Number 1 of 6. One cell's values scatter about the glass's.", "atoms_in_the_cell": {"Ge": 29, "Sb": 14, "Se": 57}, "structure": {"method": "A learned potential's quench, last relaxed in r²SCAN+rVV10 by our DFT code.", "cubic_cell_side_angstrom": 14.246, "positions_angstrom": {"Ge": [[1.93, 10.36, 1.11], [10.03, 0.27, 9.63], [3.8, 13.07, 9.64], [7.43, 7.41, 5.31], [11.41, 12.84, 8.2], [4.49, 8.82, 3.79], [4.25, 2.19, 4.72], [4.81, 3.1, 1.3], [1.73, 4.63, 3.59], [0.49, 11.63, 6.18], [11.56, 10.73, 5.54], [8.57, 3.08, 0.09], [13.09, 9.96, 9.55], [1.48, 11.24, 11.97], [10.62, 6.98, 0.59], [5.68, 0.14, 12.62], [7.31, 6.68, 12.7], [12.54, 2.36, 8.49], [9.32, 6.25, 4.16], [12.64, 4.2, 1.74], [4.01, 5.87, 11.76], [9.3, 5.34, 13.49], [7.01, 13.39, 9.06], [10.96, 7.49, 11.23], [12.17, 8.94, 3.64], [0.96, 4.11, 10.68], [7.38, 0.6, 6.85], [8.97, 0.01, 11.85], [14.21, 11.28, 2.29]], "Sb": [[1.72, 3.1, 13.77], [7.89, 10.88, 4.53], [9.04, 12.1, 0.65], [4.07, 7.07, 6.97], [9.87, 6.16, 8.03], [2.19, 1.59, 7.67], [5.02, 9.14, 13.21], [10.27, 2.92, 7.02], [1.69, 13.94, 0.41], [1.62, 7.05, 8.4], [5.96, 7.88, 9.21], [0.21, 5.47, 6.39], [8.07, 0.4, 3.34], [10.58, 1.64, 1.25]], "Se": [[13.33, 4.52, 9.27], [11.54, 11.42, 10.43], [0.0, 12.74, 13.0], [13.19, 7.77, 10.48], [12.73, 12.83, 5.41], [6.6, 13.15, 4.99], [7.49, 9.03, 12.37], [7.01, 3.94, 1.74], [3.88, 8.32, 10.93], [1.48, 9.27, 13.27], [13.31, 9.61, 7.16], [4.37, 1.1, 2.41], [10.62, 3.86, 2.88], [9.51, 8.28, 9.52], [3.32, 0.23, 5.81], [4.33, 2.97, 13.22], [3.47, 12.15, 1.01], [1.31, 1.92, 11.43], [3.28, 4.93, 1.79], [1.17, 10.52, 9.76], [9.74, 0.57, 5.99], [12.37, 2.83, 14.03], [5.53, 6.7, 3.95], [0.86, 6.72, 4.16], [6.52, 2.49, 5.61], [6.44, 5.62, 10.64], [10.0, 12.88, 2.97], [8.79, 2.32, 9.04], [10.87, 8.75, 13.24], [5.91, 10.41, 2.78], [10.63, 13.75, 13.49], [7.59, 2.04, 12.36], [2.86, 4.91, 9.4], [12.11, 1.21, 10.5], [7.36, 12.51, 12.0], [10.98, 7.05, 5.86], [9.82, 11.26, 7.09], [5.26, 11.8, 8.3], [7.37, 5.93, 7.29], [12.92, 6.46, 1.17], [10.72, 5.14, 11.6], [2.97, 8.4, 1.96], [5.45, 6.74, 14.19], [13.96, 1.45, 6.82], [0.13, 13.64, 2.45], [1.63, 13.61, 8.93], [0.43, 10.0, 4.23], [9.56, 8.08, 2.43], [12.1, 10.48, 1.66], [0.08, 3.04, 2.97], [3.45, 9.35, 5.88], [0.94, 5.39, 12.67], [2.51, 4.01, 5.74], [7.04, 13.67, 1.09], [7.0, 9.44, 6.49], [3.73, 12.1, 11.84], [5.22, 0.75, 10.0]]}}, "density": {"method": "The volume that VASP's r²SCAN+rVV10 gave after the learned potential's quench.", "known_error": "It was about 4% under the measured density in 32 chalcogenide glasses and films.", "g_per_cm3": 4.77}, "thermal_conductivity": {"method": "Calculated by the harmonic theory of Allen and Feldman, in r²SCAN+rVV10 without spin, by our plane-wave PAW DFT code. That relaxed the cell's atoms again at its volume, to 0.003 eV/Å, and found its force constants by perturbation theory, at 300 eV and Γ. They were interpolated to 4×4×4 wavevectors, with the long-ranged forces of the Born charges. A mode's diffusivity sums its couplings to the others by the heat flux, and we gave that sum's delta function a Gaussian's standard deviation of 0.39 meV, which is four spacings of the lower half of the modes. The modes have Bose–Einstein statistics, and the structure is frozen at every temperature. Anharmonicity, the long free paths of sound waves, any electrons' heat and a film's interfaces are left out.", "known_error": "It usually reads low, and it failed its check on changes. For about 35 chalcogenide glasses and films at room temperature, it gave a median of about 0.75 of the measured value, and 0.6 to 1.15 for eight in ten. Most bulk selenides read about 0.7, as did Ge₂Sb₂Te₅, the best-measured film, while one laboratory's films and two Te-rich glasses mostly read high. It followed the changes among bulk Ge–Ga–Se glasses, but among like tellurides it did worse than assuming none. Other temperatures are unchecked, and many such glasses soften or crystallise below 600 K.", "at_300_k_w_per_m_k": 0.165, "along_x_y_and_z_at_300_k_w_per_m_k": [0.163, 0.127, 0.206], "by_temperature_w_per_m_k": {"100 K": 0.148, "150 K": 0.158, "200 K": 0.162, "250 K": 0.164, "300 K": 0.165, "400 K": 0.166, "500 K": 0.167, "600 K": 0.167}}, "dielectric_response": {"method": "Perturbation theory in r²SCAN+rVV10 by our DFT code, on one shifted k-point, with the ions' part from the harmonic modes at Γ. One soft mode can dominate that part in a cell.", "known_error": "These weren't checked against measurements, and defect levels in a quenched cell's gap can inflate them. In 99 chalcogenide cells the electronic constant was a median 6% above that of a method in VASP, and the static one 9%. In this cell, the program warned that the k-points may be too few for this response.", "electronic_dielectric_constant": 9.39, "static_dielectric_constant": 17.5, "mean_born_charges_e": {"Ge": 2.29, "Sb": 2.24, "Se": -1.72}}, "run_times": ["r²SCAN+rVV10 relaxation, perturbation theory with a field and Allen–Feldman sums in our DFT code (100 atoms): 1,169 s on 16 vCPUs (AMD EPYC)."]}